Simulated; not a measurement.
{"formula": "TaFeB", "space_group": "P-62m", "property": "electric field gradients and quadrupole couplings", "method": {"name": "r²SCAN", "program": "dft", "known_error": "In our tests on 74 crystals, none a known magnet or with a U, 83 quadrupole couplings lay typically 10% from the measured ones, but small ones can be far off, and in four salts with nearly degenerate d orbitals Fe's Mössbauer splittings were mostly 1.6 to 3 times too large."}, "notes": ["The gradients are for atoms at rest. Vzz is the tensor's principal value of largest size. A coupling is the size of eQVzz/h, for the isotope's tabulated quadrupole moment Q (Stone, IAEA, INDC(NDS)-0833, 2021). A site's number counts its element's sites in the structure's order.", "Spin–orbit coupling is left out, which can move the gradients at and beside Ta. In our tests it moved some heavy elements' by next to nothing, and Bi's in Bi₂Se₃ by over half.", "The remaining notes are on the crystal's structure and ground state.", "r²SCAN puts the magnetic metals Cr, Fe and Co too low in energy beside many of their compounds, so one that has been made can seem unstable, most of all where that element is among its competing phases.", "r²SCAN can give a metal moments that are too large, or that the real one lacks, and can choose the wrong order."], "caution": "Some of these results are doubtful; see the notes after them.", "structure": {"cell": {"a": 6.01, "c": 3.157}, "sites": [["Ta", "3f", 0.4093, 0, 0], ["Fe", "3g", 0.7569, 0, 0.5], ["B", "1a", 0, 0, 0], ["B", "2d", "1/3", "2/3", 0.5]], "relaxed_in": "r²SCAN", "starting_structure": "a calculated one from the Materials Project"}, "values": {"sites": {"Ta": {"Vzz_1e21_V_per_m2": 3.28, "asymmetry": 0.19, "isotope": "181Ta", "quadrupole_coupling_size_MHz": 252, "highest_NQR_line_MHz": 53.7}, "Fe": {"Vzz_1e21_V_per_m2": -1.59, "asymmetry": 0.2}, "B1": {"Vzz_1e21_V_per_m2": 0.07, "asymmetry": 0.88, "Vzz_axis": "at right angles to c", "isotope": "11B", "quadrupole_coupling_size_MHz": 0.07, "highest_NQR_line_MHz": 0.039}, "B2": {"Vzz_1e21_V_per_m2": -0.09, "asymmetry": 0.44, "Vzz_axis": "along c", "isotope": "11B", "quadrupole_coupling_size_MHz": 0.085, "highest_NQR_line_MHz": 0.044}}}, "ground_state": {"method": "r²SCAN", "program": "dft", "energy_above_hull_meV_per_atom": 32, "magnetic_order": "ferrimagnetic"}, "notes_on_the_results": {"notes": ["By Löwdin's projections, B1's p orbital along the axis of Vzz holds 0.98 electrons, and the two across it 0.97 each on average; B2's p orbital along the axis of Vzz holds 0.93 electrons, and the two across it 0.97 each on average. These counts move charge from anions to cations, so they compare only between sites with like neighbours, and to about 0.03 electron. So small an imbalance says little about the gradient.", "At Ta and Fe, a coarser mesh of k-points may change the gradient by up to a quarter, or by 0.04 × 10²¹ V/m² where it is small.", "The gradients are those of the magnetic state, whose order, uneven filling of the orbitals or slight distortion can give a site a gradient or an asymmetry that the structure's symmetry forbids. Where it makes a site's atoms differ, the largest is given. Vzz runs from −1.59 to −0.23 at Fe. An NQR line leaves out the hyperfine field of that order, which would split it.", "Where the asymmetry is near 1, Vzz's sign and axis say little.", "The remaining notes are on the crystal's structure and ground state.", "Learned potentials relaxed some other structures of this formula and put them higher, and DFT didn't calculate them, so one may still be lower.", "A non-collinear magnetic order, of which none was calculated, is likely to be lower.", "In its magnetic order, a distortion shifts atoms by up to 0.01 Å, which is averaged out in the structure that is given."]}, "run_times": {"this_property": ["r²SCAN single point with electric field gradients, 2 runs (9 atoms, spin-polarised): 98 s (1,836 k-points) and 1.9 min (4,104 k-points) on 16 vCPUs.", "r²SCAN single point (9 atoms, 1,600 k-points, spin-polarised): 1.9 min on 16 vCPUs (AMD EPYC).", "Together these used 87 vCPU-minutes."]}}